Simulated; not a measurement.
{"film": "Ir", "face": "Ir(111)", "precursor": "IrCp(CO)2", "co_reactants": ["CH3OH"], "abbreviations": {"CpH": "cyclopentadiene, C5H6", "Cp": "cyclopentadienyl, C5H5"}, "about": "A calculated cycle of thermal atomic layer deposition (ALD), in growth on one face of the film itself, so it says nothing of nucleation on another material. Its values are calculated, and use a measurement only where they say so. The precursor and the process may never have been tried, and volatility wasn't calculated. * marks an adsorbed species, (g) a gas and (s) a solid. Formulas show which atoms are joined, and no multiple bonds.", "caveat": "In rev-vdW-DF2's tests of this slab with Cl, CO and an adatom, a finer k-mesh than the energies' moved an energy of adsorption by up to 0.02 eV (1.0%), a wider cell (where the site was the same) by 0.05 eV (2.3%), and more held layers by 0.06 eV (2.9%), where the percentages are of those energies' mean size.", "series": ["Thermal ALD on Ir(111) with CH3OH, in which the metal's precursor changes", "Thermal ALD on Ir(111) from IrCp(CO)2, in which the co-reactant changes", "Thermal ALD from IrCp(CO)2 and CH3OH, in which the film or its face changes"], "conditions": "IrCp(CO)2 at 10 Pa for 2 s, then CH3OH at 100 Pa for 10 s, each followed by 5 s in vacuum.", "method": {"slab": "The slab was cut from the crystal at rev-vdW-DF2's lattice (a = 3.859 Å), and is 11.1 Å thick, with its lowest 67% of atoms held.", "dft": "Plane-wave PAW DFT in our DFT code. Each adsorbed fragment and each step was calculated alone on a slab about 11 to 14 Å wide. Learned potentials proposed poses and paths, and rev-vdW-DF2 gave the structures and the adsorbates' harmonic vibrations. r²SCAN+rVV10, optB88-vdW and RPBE are single points on those. optB88-vdW is close kin to rev-vdW-DF2, so their agreement shows little. RPBE has no dispersion, and can leave a molecule unbound on those structures, which acts as a false barrier to its landing, so its kinetics means little for bulky precursors.", "network": "The steps were listed by rule: the loss of each ligand, the scissions of small fragments, chosen transfers of H and of ligands, and the ways to volatile products. A step outside that list may be faster. A metal complex or silane that any of our cycles doses is taken only in the pose in which it lands, even where a step makes it on the face. Some have a form that is lower by 0.2 to about 2 eV, so such a step can be far too slow. A larger ligand breaks down only by the one or two routes that a rough search with the learned potential PET-MAD found easiest, and takes H in one order. That choice matters: for one Ru precursor, adding other cycles' carbon fragments cut the growth 7 to 600 times, and the precursor's own deposition thousands of times.", "rates": "Harmonic transition-state theory, on the adsorbates' own modes less a saddle's lowest, with those under 50 cm⁻¹ raised to that, and ideal gases with their full entropy. There's no tunnelling, and equivalent paths count once. Diffusion and a molecule's landing in its adsorbed state are assumed to have no barrier. An atom joins or leaves a solid, with no barrier, as a bare adatom. On a flat face a lone one usually lies well above the solid, so the last ligand may leave more easily at a real step or island. A metal atom can also do so with one of the face's O, as at a kink, and in a further run with one halogen. Either can give etching, which may or may not be real. Where DFT's layers of a compound film's own elements, or of Al or Zn, gather into islands, atoms also pass straight between those and the solids, which can speed etching as well as growth, though a step's values are a lone adatom's. Other atoms first have to leave theirs.", "simulation": "Our own mean-field rate equations, with 15 sites a nm² and nothing fitted to measurements, ran from the clean face for up to 100 cycles. Residues can go on building up for thousands, so even a growth that isn't marked as still changing may later fall, or stop. By-products never return, one with a metal, Si or B but no C or H leaves no faster than its vapour pressure in that functional allows (where it isn't also a reactant, and the calculated solids and 100 Pa of O2 can make it up; RPBE's is often many powers of ten above the others', and can give false etching), and the face keeps its structure. In a cycle, residues stay on top and block the face, and a solid that their chemical potentials favour is only noted. The precursor was also run by itself, on the steps that all its cycles on this face share, and once more with its metal's carbides, nitrides, oxides and phosphides free to grow and one atomic layer of the film within reach. Any carbon of its own can also become graphite, with no barrier, in a third such run, and in no other. In those three its own O, and its N except on a nitride, are crowded as its other fragments are. No other solid has a surface of its own, so the model can miss the growth of an oxide that ends a real window. The cycles ended sooner only where they repeated exactly, or were very slow to integrate. Any others are marked as still changing if their deposit varied by over 5% plus 0.005 atoms a nm² in the last 30, unless they swing. A swing's mean can depend on the time steps. Bare foreign adatoms that are under 1e-20 a site name no solid, unless the face also holds islands of them, or bare carbon chains.", "crowding": "A fragment's binding weakens as in DFT's layers of it, or of one with the same two or more atoms other than H, and steeply beyond the densest, which a small cell can make too sharp for a large ligand. Any other, and NH3, is raised by the layer's spreading pressure times its van der Waals footprint, and if it's volatile by at most its binding. Any attraction in DFT's layers is left out, unless single atoms gather into islands. A gas with a calculated vapour pressure counts as volatile above 1e-4 Pa, a sharp switch that can itself start or stop the growth. Only this cycle's own layers lend their curves, so another cycle on this face may crowd the same fragment differently. A molecule that may lie on top of the layer takes almost no room, so one that evaporates slowly can pile up past a layer. A metal complex's saddle is raised as its reactants are, and any other by the mean of its two sides. There are no hydrogen bonds between unlike species, so NH3 and H2O are hindered too much. In 5678 of our rev-vdW-DF2 calculations of a fragment or a saddle in a layer of another, made after this rule was chosen, the mean rise was 0.52 eV, and 0.80 eV by this rule, whose mean error was 0.50 eV (77% of the rises' mean size). 40% of those layers were of O, CO, Cl or F, and 75% on pure metals. A full layer can jam, since a step's products need their whole size in it, which can give a false lack of growth. Growth can be very sensitive to those sizes: making one residue 7% smaller cut one cycle's a hundredfold, and giving fragments that differ only in H their own sizes, in place of one, moved some onsets by over 200 K, in several functionals alike. The model also assumes that H crowds only H, that bare metal atoms crowd only each other, that a co-reactant's own O, N, halogen, Si, B, Al or Zn species crowd only each other (but for O beside a halide or oxide precursor), and that all the rest crowd each other. In DFT's layers those groups do crowd each other. The assumption stands in for a real layer's defects and for reactions on top of it, so the groups' amounts can add up to more than a real face holds. One further run has a single group. Where a layer was calculated in two cells, and its lone fragment binds more strongly in the wider one than in the narrower, that gain is left out, as is any smaller repulsion."}, "checks_against_measurements": ["This model missed our pass mark against published processes (70% of each outcome right, and temperatures within 50 K, better than guessing their median and 75% in order). So did an earlier version, whose cases guided its changes. It ran at its own doses, on flat faces, and is fitted to no case, but wasn't built blind to any. Growth counted, self-limited or not, at any temperature that the paper tried, unless one foreign solid stayed favoured. The figures are rev-vdW-DF2's. Its new cases are too few for a pass. Of 6 processes that grew the metal, it grew it in 3, but all of those are just old cases with one more dose. In 6 that grew an oxide or a nitride, it grew no metal, but nothing else either. For 7 precursors, its temperatures of decomposition were a mean 219 K from the published ones (42% of the absolute temperature; +162 K with its sign), or 120 K (23%; +40 K) if their carbon can become graphite, against 85 K for guessing their median. Many of the published ones are only upper bounds, and one is disputed. On the old cases, which are no test of the changes, it grew the metal in 19 of the 24 that did (RPBE in 4, and rev-vdW-DF2 in 2 if every adsorbate crowds every other), and wrongly in 3 of the 11 that didn't. It was off by 78 K (16%; +58 K) in 18 lowest reported temperatures of growth, against 47 K for guessing, and by 267 K (50%; +255 K) in 8 of decomposition, or 126 K (24%; +37 K) with graphite, against 86 K. Temperatures outside 50 to 650 °C count as those ends, and without graphite 9 of the 15 precursors didn't decompose below 650 °C. Most of the processes that grew the metal burn the ligands of Ru, Rh or Ir, and none confirms the model's growth from a chloride, or of a silicide or an aluminide.", "Against the tabulated enthalpies of 26 whole reactions of 12 precursors (halides, carbonyls and RuO₄), for each molecule of precursor, the mean absolute error was 1.57 eV (47% of the mean size) in rev-vdW-DF2, 1.59 (47%) in r²SCAN+rVV10, 1.94 (57%) in optB88-vdW and 1.76 (52%) in RPBE. Every one was too far uphill in every method, so the methods' spread doesn't show this error. VASP repeated three of them in all but RPBE, and was a further 0.05 to 0.36 eV uphill (2% to 13% of the error). In rev-vdW-DF2, 93 differences between them of over 0.3 eV (5.1 on average) were 15% off, and 95% had the right sign. So rev-vdW-DF2 missed our pass mark (0.5 eV and 15%). For 3 that burn two precursors' ligands, the mean absolute error was 5.53 eV (8.9% of the mean size) in rev-vdW-DF2, 4.46 (7.1%) in r²SCAN+rVV10, 5.67 (9.1%) in optB88-vdW and 4.88 (7.8%) in RPBE. So rev-vdW-DF2 missed our pass mark (the same).", "Against 15 barriers of small molecules on Ru, Rh, Ir and NiAl, derived from measurements (three are those of functionals that match molecular beams, one of them RPBE), the mean absolute error was 0.41 eV (46% of the mean size) in rev-vdW-DF2, 0.50 (55%) in r²SCAN+rVV10, 0.35 (39%) in optB88-vdW and 0.16 (18%) in RPBE. On average rev-vdW-DF2 put the 7 from the gas 0.56 eV (77%) too low, the 5 splittings on the surface 0.29 eV (31%) too low and the 3 recombinations 0.28 eV (22%) too high. In rev-vdW-DF2, 29 differences between them of over 0.2 eV (0.87 on average) were 58% off, and 86% had the right sign. So rev-vdW-DF2 missed our pass mark (0.2 eV and 25%, with differences under 50% off and 85% right in sign). RPBE met it. Trends between faces are barely tested. No measured case had a halogen, a precursor or a large ligand, or was on Mo or a silicide.", "Against 9 binding energies of H, O and small molecules on Ru, Rh and Ir, derived from measurements, the mean absolute error was 0.33 eV (29% of the mean size) in rev-vdW-DF2, 0.49 (43%) in r²SCAN+rVV10, 0.33 (29%) in optB88-vdW and 0.29 (25%) in RPBE. In rev-vdW-DF2, all of them were too strong. RPBE's error is mostly that of NH₃ and two alkanes, which it binds too weakly or not at all. In rev-vdW-DF2, 7 differences between them of over 0.2 eV (0.61 on average) were 25% off, and 100% had the right sign. So rev-vdW-DF2 missed our pass mark (0.2 eV and 25%, with differences under 50% off and 85% right in sign). Trends between faces are barely tested. No measured case had a halogen, a precursor or a large ligand, or was on Mo or a compound."], "this_network": {"fragments": 66, "steps": {"with a saddle": 95, "with an estimated top": 1}, "layers": 12}, "how_steps_are_given": "Each functional's list is the reaction energy and the barrier (electronic, in eV), and log10 of the rate constant per second at 200, 300 and 400 °C. All are for the bare face, and count from reactants that lie apart, so crowding changes them. A rate is the constant times each reactant's coverage, and a landing's is for one site at its dose's pressure. The bonds and the prefactor are rev-vdW-DF2's, and the prefactor goes with the electronic barrier at 300 °C. The lists of fastest steps rank only scissions, chosen transfers and desorption, and not additions or most other reverse steps, which may be faster.", "cycle": {"simulation": "rev-vdW-DF2's at 400 °C", "outcome": "no growth of Ir, with solid C favoured", "route": "A closed route for one unit of film, which doesn't run at any useful rate. It's pieced together from the commonest steps in any of that simulation's cycles, with a preference for taking up a co-reactant and for ordinary by-products.", "net": {"reaction": "IrCp(CO)2(g) + 1/4 CH3OH(g) → Ir(s) + CpH(g) + 9/4 CO(g)", "electronic energy, and free energy at 200, 300 and 400 °C with each gas at 1 bar, in eV": {"rev-vdW-DF2": [1.56, 0.03, -0.26, -0.54], "r²SCAN+rVV10": [1.73, 0.2, -0.09, -0.37], "optB88-vdW": [1.48, -0.05, -0.34, -0.62], "RPBE": [1.6, 0.06, -0.22, -0.5]}, "agreement": "The functionals agree on the sign at 300 °C, where they differ by up to 0.25 eV, or 110% of its mean size.", "by_other_methods": {"about": "Enthalpy at 298 K, partly from measurement. The gases and the solid's free atoms are in each method, in Gaussians, with rev-vdW-DF2's vibrations. The atoms condense by their elements' measured enthalpies of sublimation (CRC Handbook, 2000), and a compound forms from its elements in rev-vdW-DF2. It has no spin–orbit coupling, whose lowering of a heavy atom would put deposition further downhill. No rate or simulation uses it. Against the tabulated enthalpies of 12 reductions of gaseous halides and oxides by H₂, the mean absolute error was 0.46 eV (20% of the mean size) in ωB97M-V, 0.55 (23%) in ωB97M(2) and 0.35 (15%) in CCSD(T). So ωB97M-V missed our pass mark (0.5 eV and 15%). On the 26 reactions by which the slabs' methods were checked, the mean absolute error was 0.72 eV (21% of the mean size) in ωB97M-V, 0.85 (25%) in ωB97M(2) and 0.32 (9.4%) in CCSD(T). On the 3 that burn ligands, the mean absolute error was 1.68 eV (2.7% of the mean size) in ωB97M-V, 1.68 (2.7%) in ωB97M(2) and 0.32 (2.1%) in CCSD(T) (on the 1 that gave a value). No scored case had Rh or Ir.", "enthalpy_at_25_°C_eV": {"CCSD(T)": 1.19, "ωB97M-V": 0.97, "ωB97M(2)": 1.81}}}, "doses": [{"dose": "IrCp(CO)2", "sum": "IrCp(CO)2(g) + H* → Ir(s) + CpH(g) + 2 CO(g)", "steps": [{"step": "IrCp(CO)2(g) → IrCp(CO)2*", "rev-vdW-DF2": [-3.55, 0.0, 3.7, 3.6, 3.6], "r²SCAN+rVV10": [-4.08, 0.0, 3.7, 3.6, 3.6], "optB88-vdW": [-3.45, 0.0, 3.7, 3.6, 3.6], "RPBE": [-1.36, 0.0, 3.7, 3.6, 3.6]}, {"step": "IrCp(CO)2* → IrCp(CO)* + CO*", "rev-vdW-DF2": [-0.35, 0.32, 9.5, 10.2, 10.7], "r²SCAN+rVV10": [-0.42, 0.3, 9.7, 10.4, 10.9], "optB88-vdW": [-0.41, 0.27, 10.1, 10.7, 11.1], "RPBE": [-0.88, 0.0, 13.0, 13.1, 13.1], "bonds_at_the_saddle": "Ir–C 2.41 Å", "log10_prefactor": 13.0}, {"step": "IrCp(CO)* → Ir(Cp)* + CO*", "rev-vdW-DF2": [-0.37, 0.06, 12.0, 12.1, 12.2], "r²SCAN+rVV10": [-0.42, 0.03, 12.3, 12.3, 12.4], "optB88-vdW": [-0.39, 0.05, 12.1, 12.2, 12.3], "RPBE": [-0.55, 0.04, 12.2, 12.3, 12.3], "bonds_at_the_saddle": "Ir–C 2.47 Å", "log10_prefactor": 12.6}, {"step": "Ir(Cp)* → Ir* + (Cp)*", "note": "Its top is the highest of several saddles.", "rev-vdW-DF2": [0.58, 1.16, -0.8, 1.2, 2.6], "r²SCAN+rVV10": [0.58, 1.19, -1.2, 0.9, 2.3], "optB88-vdW": [0.65, 1.24, -1.7, 0.4, 1.9], "RPBE": [1.27, 1.9, -8.7, -5.4, -3.0], "bonds_at_the_saddle": "Ir–C 2.44 Å", "log10_prefactor": 11.4}, {"step": "(Cp)* + H* → CpH*", "rev-vdW-DF2": [0.36, 0.94, 3.0, 4.7, 5.9], "r²SCAN+rVV10": [0.46, 0.98, 2.5, 4.3, 5.6], "optB88-vdW": [0.29, 0.99, 2.5, 4.3, 5.6], "RPBE": [0.26, 0.93, 3.0, 4.8, 6.0], "bonds_at_the_saddle": "C–H 1.46 Å", "log10_prefactor": 13.0}, {"step": "CpH* → CpH(g)", "rev-vdW-DF2": [2.48, 2.48, -7.1, -2.6, 0.5], "r²SCAN+rVV10": [2.87, 2.87, -11.3, -6.1, -2.5], "optB88-vdW": [2.35, 2.35, -5.7, -1.5, 1.4], "RPBE": [0.99, 0.99, 8.7, 10.4, 11.6], "log10_prefactor": 19.2}, {"step": "CO* → CO(g)", "times": "2", "rev-vdW-DF2": [2.18, 2.18, -6.5, -2.7, 0.0], "r²SCAN+rVV10": [2.43, 2.43, -9.2, -4.8, -1.8], "optB88-vdW": [2.13, 2.13, -6.0, -2.3, 0.4], "RPBE": [1.8, 1.8, -2.5, 0.7, 2.9], "log10_prefactor": 16.5}, {"step": "Ir* → Ir(s)", "reaction_energy_eV": {"rev-vdW-DF2": -1.83, "r²SCAN+rVV10": -1.93, "optB88-vdW": -1.73, "RPBE": -1.72}}]}, {"dose": "CH3OH", "sum": "1/4 CH3OH(g) → 1/4 CO(g) + H*", "steps": [{"step": "CH3OH(g) → CH3OH*", "times": "1/4", "rev-vdW-DF2": [-0.71, 0.0, 5.2, 5.1, 5.1], "r²SCAN+rVV10": [-0.9, 0.0, 5.2, 5.1, 5.1], "optB88-vdW": [-0.73, 0.0, 5.2, 5.1, 5.1], "RPBE": [-0.04, 0.0, 1.5, 1.7, 1.8]}, {"step": "CH3OH* → CH2OH* + H*", "times": "1/4", "rev-vdW-DF2": [-0.22, 0.72, 6.8, 7.9, 8.7], "r²SCAN+rVV10": [-0.32, 0.75, 6.5, 7.7, 8.5], "optB88-vdW": [-0.16, 0.81, 5.9, 7.1, 8.1], "RPBE": [-0.01, 0.75, 6.5, 7.7, 8.5], "bonds_at_the_saddle": "C–H 1.53 Å", "log10_prefactor": 14.3}, {"step": "CH2OH* → CHOH* + H*", "times": "1/4", "rev-vdW-DF2": [-0.31, 0.43, 9.5, 10.1, 10.5], "r²SCAN+rVV10": [-0.33, 0.36, 10.2, 10.7, 11.0], "optB88-vdW": [-0.29, 0.54, 8.3, 9.1, 9.6], "RPBE": [-0.43, 0.51, 8.6, 9.3, 9.9], "bonds_at_the_saddle": "C–H 1.40 Å", "log10_prefactor": 13.8}, {"step": "CHOH* → HCO* + H*", "times": "1/4", "rev-vdW-DF2": [-0.3, 0.39, 10.2, 10.6, 11.0], "r²SCAN+rVV10": [-0.4, 0.44, 9.7, 10.2, 10.6], "optB88-vdW": [-0.29, 0.4, 10.1, 10.6, 10.9], "RPBE": [-0.14, 0.45, 9.6, 10.1, 10.5], "bonds_at_the_saddle": "O–H 1.40 Å", "log10_prefactor": 14.1}, {"step": "HCO* → CO* + H*", "times": "1/4", "rev-vdW-DF2": [-1.07, 0.51, 8.8, 9.6, 10.2], "r²SCAN+rVV10": [-1.16, 0.61, 7.7, 8.8, 9.5], "optB88-vdW": [-1.07, 0.5, 8.9, 9.7, 10.3], "RPBE": [-1.24, 0.36, 10.4, 10.9, 11.3], "bonds_at_the_saddle": "C–H 1.18 Å", "log10_prefactor": 14.1}, {"step": "CO* → CO(g)", "times": "1/4", "values": "as above"}]}]}, "competing_reactions": {"fastest_steps_of_each_reactant_and_ligand": {"IrCp(CO)2*": [{"step": "IrCp(CO)2* → IrCp(CO)* + CO*", "values": "as above"}, {"step": "IrCp(CO)2* → Ir(CO)2* + (Cp)*", "rev-vdW-DF2": [-0.21, 0.41, 9.0, 9.7, 10.2], "r²SCAN+rVV10": [-0.23, 0.41, 9.0, 9.7, 10.2], "optB88-vdW": [-0.23, 0.43, 8.7, 9.5, 10.0], "RPBE": [-0.46, 0.43, 8.7, 9.5, 10.0], "bonds_at_the_saddle": "Ir–C 2.40 Å", "log10_prefactor": 13.3}, {"step": "IrCp(CO)2* → Ir(cyclo[CCHCHCHCH])(CO)2* + H*", "rev-vdW-DF2": [-0.34, 0.69, 7.1, 8.2, 9.0], "r²SCAN+rVV10": [-0.44, 0.62, 7.9, 8.9, 9.5], "optB88-vdW": [-0.29, 0.8, 5.9, 7.3, 8.2], "RPBE": [-0.31, 0.69, 7.2, 8.3, 9.0], "bonds_at_the_saddle": "C–H 1.44 Å", "log10_prefactor": 14.3}, {"step": "IrCp(CO)2* → IrCp(CO)2(g)", "rev-vdW-DF2": [3.55, 3.55, -18.5, -11.9, -7.3], "r²SCAN+rVV10": [4.08, 4.08, -24.1, -16.6, -11.3], "optB88-vdW": [3.45, 3.45, -17.4, -11.0, -6.6], "RPBE": [1.36, 1.36, 4.8, 7.3, 9.1], "log10_prefactor": 19.3}], "CH3OH*": [{"step": "CH3OH* → CH3OH(g)", "rev-vdW-DF2": [0.71, 0.71, 9.6, 10.7, 11.4], "r²SCAN+rVV10": [0.9, 0.9, 7.5, 9.0, 10.0], "optB88-vdW": [0.73, 0.73, 9.4, 10.5, 11.3], "RPBE": [0.04, 0.04, 13.0, 13.1, 13.1], "log10_prefactor": 16.9}, {"step": "CH3OH* → CH2OH* + H*", "values": "as above"}, {"step": "CH3OH* → CH3O* + H*", "rev-vdW-DF2": [0.16, 0.7, 6.9, 7.8, 8.5], "r²SCAN+rVV10": [0.09, 0.77, 6.2, 7.2, 8.0], "optB88-vdW": [0.17, 0.73, 6.6, 7.6, 8.3], "RPBE": [0.36, 0.81, 5.7, 6.9, 7.7], "bonds_at_the_saddle": "O–H 1.46 Å", "log10_prefactor": 14.0}], "(Cp)*": [{"step": "(Cp)* → cyclo[CCHCHCHCH]* + H*", "rev-vdW-DF2": [0.6, 1.15, 2.8, 4.7, 6.0], "r²SCAN+rVV10": [0.56, 1.15, 2.8, 4.7, 6.0], "optB88-vdW": [0.66, 1.21, 2.1, 4.1, 5.6], "RPBE": [0.68, 1.21, 2.2, 4.2, 5.6], "bonds_at_the_saddle": "C–H 1.57 Å", "log10_prefactor": 14.8}, {"step": "(Cp)* → CHCHCHCHCH*", "rev-vdW-DF2": [0.11, 1.13, 1.6, 3.7, 5.1], "r²SCAN+rVV10": [0.09, 1.17, 1.3, 3.4, 4.8], "optB88-vdW": [0.15, 1.19, 1.0, 3.2, 4.7], "RPBE": [0.19, 1.21, 0.9, 3.0, 4.5], "bonds_at_the_saddle": "C–C 2.02 Å", "log10_prefactor": 13.6}], "CO*": [{"step": "CO* → CO(g)", "values": "as above"}, {"step": "CO* → C* + O*", "rev-vdW-DF2": [1.25, 3.12, -20.5, -14.8, -10.8], "r²SCAN+rVV10": [1.18, 3.24, -21.8, -15.9, -11.8], "optB88-vdW": [1.36, 3.23, -21.7, -15.8, -11.7], "RPBE": [1.66, 3.49, -24.5, -18.1, -13.6], "bonds_at_the_saddle": "C–O 1.82 Å", "log10_prefactor": 12.6}]}, "the_precursor_alone": {"about": "One dose and purge of the precursor on the clean face at 400 °C, in rev-vdW-DF2's simulation.", "gases_given_off_less_taken_up_per_nm2": {"CO(g)": 8.4, "IrCp(CO)2(g)": -4.2, "H2(g)": 3.7, "CpH(g)": 0.31}, "left_on_each_nm2": {"CCHCHCHC*": 3.9}, "one_of_its_routes": "IrCp(CO)2(g) → Ir(s) + CCHCHCHC* + 2 CO(g) + H2(g)", "steps": [{"step": "IrCp(CO)2(g) → IrCp(CO)2*", "values": "as above"}, {"step": "IrCp(CO)2* → IrCp(CO)* + CO*", "values": "as above"}, {"step": "IrCp(CO)* → Ir(Cp)* + CO*", "values": "as above"}, {"step": "Ir(Cp)* → Ir* + (Cp)*", "values": "as above"}, {"step": "(Cp)* → cyclo[CCHCHCHCH]* + H*", "values": "as above"}, {"step": "cyclo[CCHCHCHCH]* → CHCHCHCHC*", "rev-vdW-DF2": [-0.77, 0.88, 4.1, 5.6, 6.8], "r²SCAN+rVV10": [-0.87, 0.86, 4.3, 5.9, 7.0], "optB88-vdW": [-0.73, 0.92, 3.6, 5.3, 6.5], "RPBE": [-0.75, 0.9, 3.9, 5.5, 6.7], "bonds_at_the_saddle": "C–C 2.00 Å", "log10_prefactor": 13.4}, {"step": "CHCHCHCHC* → CCHCHCHC* + H*", "rev-vdW-DF2": [-0.17, 0.52, 9.1, 9.9, 10.5], "r²SCAN+rVV10": [-0.21, 0.49, 9.4, 10.2, 10.7], "optB88-vdW": [-0.2, 0.55, 8.8, 9.7, 10.3], "RPBE": [-0.25, 0.49, 9.4, 10.1, 10.7], "bonds_at_the_saddle": "C–H 1.32 Å", "log10_prefactor": 14.4}, {"step": "CO* → CO(g)", "times": "2", "values": "as above"}, {"step": "2 H* → H2*", "rev-vdW-DF2": [0.96, 1.01, 4.0, 6.0, 7.3], "r²SCAN+rVV10": [1.18, 1.19, 2.2, 4.4, 6.0], "optB88-vdW": [0.88, 0.95, 4.7, 6.5, 7.8], "RPBE": [0.77, 0.93, 4.9, 6.7, 7.9], "bonds_at_the_saddle": "H–H 0.76 Å", "log10_prefactor": 14.9}, {"step": "H2* → H2(g)", "rev-vdW-DF2": [0.05, 0.05, 11.1, 11.0, 11.0], "r²SCAN+rVV10": [0.06, 0.06, 11.0, 10.9, 10.9], "optB88-vdW": [0.06, 0.06, 11.0, 10.9, 10.9], "RPBE": [-0.02, 0.0, 11.8, 11.6, 11.5], "log10_prefactor": 11.4}, {"step": "Ir* → Ir(s)", "values": "as above"}]}, "by_thermodynamics": {"about": "Each reactant's most favourable overall reaction by itself or with the film, whatever its rate, among the calculated solids and this network's gases, by rev-vdW-DF2's free energy at 300 °C.", "IrCp(CO)2": {"reaction": "IrCp(CO)2(g) → Ir(s) + 19/4 C(s) + CO2(g) + 5/4 CH4(g)", "electronic energy, and free energy at 200, 300 and 400 °C with each gas at 1 bar, in eV": {"rev-vdW-DF2": [-3.67, -4.13, -4.22, -4.3], "r²SCAN+rVV10": [-3.79, -4.25, -4.34, -4.42], "optB88-vdW": [-3.68, -4.13, -4.22, -4.31], "RPBE": [-2.6, -3.05, -3.14, -3.23]}, "agreement": "The functionals agree on the sign at 300 °C, where they differ by up to 1.20 eV, or 30% of its mean size."}, "CH3OH": {"reaction": "CH3OH(g) → 1/4 CO2(g) + 3/4 CH4(g) + 1/2 H2O(g)", "electronic energy, and free energy at 200, 300 and 400 °C with each gas at 1 bar, in eV": {"rev-vdW-DF2": [-0.68, -0.99, -1.04, -1.09], "r²SCAN+rVV10": [-0.7, -1.01, -1.06, -1.11], "optB88-vdW": [-0.68, -0.99, -1.04, -1.1], "RPBE": [-0.78, -1.09, -1.15, -1.2]}, "agreement": "The functionals agree on the sign at 300 °C, where they differ by up to 0.11 eV, or 10% of its mean size."}}, "decomposition_in_the_gas": {"method": "Single points in Gaussian bases in our DFT code, on PBE0-D3(BJ) structures, for the single steps that a search with the learned potential OrbMol-v2 found likeliest. Saddles have transition-state theory's rates, and bonds that break without one a ceiling, from rejoining at every collision. The rates are for 10 Pa of the vapour in 100 Pa of N2, and are forward ones alone, so less is lost where the products rejoin. Surfaces, chains and routes of several steps aren't counted, and can be far faster. Against 5 measured rates of silanes' and aluminium alkyls' eliminations at high pressure, the rates were off by a mean factor of 18.1 in ωB97M-V, 19.8 in PBE0-D3(BJ) and 86.0 in r²SCAN-D4. As free-energy barriers, in ωB97M-V, 8 differences between them of over 0.2 eV (0.68 on average) were 29% off, and 100% had the right sign. So ωB97M-V missed our pass mark (tenfold, with differences under 50% off and 85% right in sign). No transition metal's rate was checked, nor the slowing at low pressure. These rates aren't in the simulation.", "IrCp(CO)2": {"fastest_at_400_°C": "IrCp(CO)2 → IrCp(CO) + CO", "doubts": ["Some of these results are doubtful; see the notes after them."], "log10 of a ceiling on the calculated channels' forward rate per second at 200, 300 and 400 °C": {"ωB97M-V": [-11.3, -6.1, -2.4], "PBE0-D3(BJ)": [-14.3, -8.5, -4.5], "r²SCAN-D4": [-14.4, -8.6, -4.6], "ωB97M(2)": [-14.0, -8.3, -4.4], "CCSD(T)": [-12.7, -7.2, -3.4]}, "notes_on_the_results": {"doubts": ["The fastest channel, IrCp(CO)2 → IrCp(CO) + CO, needs a change of spin, so its real rate may be lower by many powers of ten."]}}, "CH3OH": {"fastest_at_400_°C": "CH3OH → CH3 + OH", "log10 of a ceiling on the calculated channels' forward rate per second at 200, 300 and 400 °C": {"ωB97M-V": [-27.2, -20.1, -15.0], "PBE0-D3(BJ)": [-26.3, -19.3, -14.4], "r²SCAN-D4": [-24.5, -17.9, -13.2], "ωB97M(2)": [-27.5, -20.3, -15.2], "CCSD(T)": [-26.8, -19.7, -14.8]}}}}, "simulated_growth": {"about": "Simulated every 25 °C. Growth is the metal's atoms a nm² in the last cycle, and counts from 0.15. It's unlimited, as in chemical vapour deposition, if it's over 30 or if a dose of the precursor by itself still deposits over a quarter as much after 200 to 1,900 s of it, on the shared steps, which lack any traps or routes that this cycle's add. That deposit may then still be changing, by tenfold or more. What one reactant deposits otherwise is named at about that share, and etching is a net loss of the metal. Such rates assume an endless supply of gas. Self-limited growth needn't be saturated, since the cycle may clear the residues that stop a reactant by itself. A window is where growth is self-limited, the metal's share of the deposit is within 9 at.% of the film's, the precursor doesn't go on depositing with its residues, and no foreign solid is named. One is named only if it's favoured at the end of every dose (in unlimited growth, of the precursor's), among the elements and the incomplete set of compounds, nearly all binary, that were calculated. The face also has to hold over one atom a nm² of each of its foreign elements, even if only in whole ligands, so a solid may be favoured within a window too. Of several, the one that gains most for each of its atoms is named, though another may be more stable. Where the cycles swing, and no solid passes that test in all of them, one that passes it in over half of them is named. All four functionals put every checked deposition from a halide, a carbonyl or RuO4 too far uphill, by about half of its enthalpy's mean size, so a lack of growth, or etching, may be false even where they agree.", "doubt": "As the precursor lands, a ligand already lets go of much of its hold on the metal, so its binding includes that, and its first barriers aren't those of the whole molecule. Whether a search finds such a form is partly chance, and can make similar precursors' binding differ by over 2 eV. The precursor's carbon has no sink in the model's main runs, so any that stays shuts the face, and limits the growth by assumption. A lack of deposition by the precursor alone, or a window's upper end, is therefore no sign that it's stable. In the other limit, if its carbon can also become graphite with no barrier, which may be too easy, the precursor alone first goes on depositing at 450 °C in rev-vdW-DF2. Only bare C atoms and chains become graphite, so any other fragments can jam the face, and delay that by over 100 K.", "rev-vdW-DF2": {"outcomes": {"50 to 650 °C": "no growth of Ir, with solid C favoured"}, "°C": [100, 150, 200, 250, 300, 350, 400], "Ir in a cycle": [0, 0, 0, 0, 0, 0, 0], "Ir from the precursor alone, with no sink for its carbon": [0, 0.024, 0, 0, 0, 0, 0], "Ir from the precursor alone, if its residues can form solids, and its carbon graphite, with no barrier": [0, 0.024, 0, 0, 0, 0, 0], "still_changing_in_the_last_cycle": "125 and 550 °C", "earlier_cycles_that_did_grow_where_the_last_doesn't,_if_ten_or_more": {"150 °C": 13}, "C left in broken ligands by its first dose": [8.5, 6.3, 13, 19, 19, 19, 19], "at_400_°C_where_the_cycles_give_no_growth": {"left_on_each_nm2": {"CCHCHCHC*": 2.5, "CCHCHC*": 1.6}, "most_limiting_step": "None was confirmed. Making CCHCHCHC* → CHCHCHC* + C* ten times faster both ways raises the growth a few cycles later from 0.00052 to 0.0032, the most of 34 tried that pile up no residue, but that gain fades. Over the last 20 of 200 more cycles the mean growth is 6.3e-06 with that haste, and 0.00028 without. No other step was followed so long."}}, "r²SCAN+rVV10": {"outcomes": {"50 to 650 °C": "no growth of Ir, with solid C favoured"}, "°C": [100, 150, 200, 250, 300, 350, 400], "Ir in a cycle": [0, 0.0074, 0, 0, 0, 0, 0], "Ir from the precursor alone, with no sink for its carbon": [0, 0.024, 0, 0, 0, 0, 0], "Ir from the precursor alone, if its residues can form solids, and its carbon graphite, with no barrier": [0, 0.024, 0, 0, 0, 0, 0], "still_changing_in_the_last_cycle": "150 °C", "C left in broken ligands by its first dose": [5.2, 5.3, 6.8, 19, 19, 19, 19], "at_400_°C_where_the_cycles_give_no_growth": {"left_on_each_nm2": {"CCHCHCHC*": 3.6, "CCHCHC*": 0.37}, "most_limiting_step": "None was confirmed. Making CCHCHCHC* → CHCHCHC* + C* ten times faster both ways raises the growth a few cycles later from 0.00025 to 0.0037, the most of 33 tried that pile up no residue, but that gain fades. Over the last 20 of 200 more cycles the mean growth is 0.00032 with that haste, and 0.00022 without. No other step was followed so long."}}, "optB88-vdW": {"outcomes": {"50 to 600 °C": "no growth of Ir, with solid C favoured", "625 to 650 °C": "self-limited growth, with solid C favoured"}, "°C": [100, 150, 200, 250, 300, 350, 400], "Ir in a cycle": [0, 0.022, 0, 0, 0, 0, 0], "Ir from the precursor alone, with no sink for its carbon": [0, 0.019, 0, 0, 0, 0, 0], "Ir from the precursor alone, if its residues can form solids, and its carbon graphite, with no barrier": [0, 0.019, 0, 0, 0, 0, 0], "still_changing_in_the_last_cycle": "150 °C", "earlier_cycles_that_did_grow_where_the_last_doesn't,_if_ten_or_more": {"175 °C": 11}, "where_the_layer_swings_from_cycle_to_cycle_so_that_the_last_ones'_mean_is_given": "575 and 650 °C", "C left in broken ligands by its first dose": [2.9, 2.2, 2.5, 17, 19, 19, 19], "at_400_°C_where_the_cycles_give_no_growth": {"left_on_each_nm2": {"CCHCHCHC*": 2.7, "CCHCHC*": 1.4}, "most_limiting_step": "None was confirmed. Making CCHCHCHC* → CHCHCHC* + C* ten times faster both ways raises the growth a few cycles later from 0.00026 to 0.0022, the most of 35 tried that pile up no residue, but that gain fades. Over the last 20 of 200 more cycles the mean growth is 5.1e-06 with that haste, and 0.00018 without. No other step was followed so long."}}, "RPBE": {"outcomes": {"50 to 550 °C": "no growth of Ir, with solid C favoured", "575 to 650 °C": "self-limited growth, with solid C favoured"}, "°C": [100, 150, 200, 250, 300, 350, 400], "Ir in a cycle": [0, 0, 0, 0.0097, 0, 0, 0], "Ir from the precursor alone, with no sink for its carbon": [0, 0, 0, 0, 0.0099, 0.014, 0], "Ir from the precursor alone, if its residues can form solids, and its carbon graphite, with no barrier": [0, 0, 0, 0, 0.01, 0.017, 2.1], "still_changing_in_the_last_cycle": "275 °C", "C left in broken ligands by its first dose": [0, 0, 0, 0.023, 0.49, 5.5, 13], "at_400_°C_where_the_cycles_give_no_growth": {"left_on_each_nm2": {"CCHCHC*": 4.4}, "most_limiting_step": "None was found within a few cycles, but making 2 CH* → C2H2* ten times faster both ways helps later. Over the last 20 of 200 more cycles the mean growth is 0.00012 with that haste, and 4.2e-05 without. No other step was followed so long."}}, "rev-vdW-DF2, if every adsorbate crowds every other": {"50 to 75 °C": "no growth of Ir", "100 to 600 °C": "no growth of Ir, with solid C favoured", "625 to 650 °C": "self-limited growth, with solid C favoured"}}, "one_simulated_cycle": {"about": "Cycle 100 of rev-vdW-DF2's simulation at 400 °C, on each nm². Only the largest amounts are given.", "doses": [{"dose": "IrCp(CO)2", "gases_given_off_less_taken_up": {}, "left_after_its_purge": {"CCHCHCHC*": 2.5, "CCHCHC*": 1.6}}, {"dose": "CH3OH", "gases_given_off_less_taken_up": {"H2(g)": 0.0096, "CH3OH(g)": -0.006}, "left_after_its_purge": {"CCHCHCHC*": 2.5, "CCHCHC*": 1.6}}]}, "simulated_window_up_to_400_°C": {"rev-vdW-DF2": "none", "r²SCAN+rVV10": "none", "optB88-vdW": "none", "RPBE": "none", "agreement": "No functional has one.", "rev-vdW-DF2, if every adsorbate crowds every other": "none"}}